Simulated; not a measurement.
{"formula": "CaMnTeO6", "space_group": "P-31c", "property": "electronic permittivity and Born charges", "method": {"name": "HSE06 perturbation theory, with the ions held, on the structure from r²SCAN+U (U = 1.7 eV on Mn), in its magnetic order and averaged over that order's domains", "program": "dft", "known_error": "In our tests of HSE06 on 15 magnetic insulators, beside four in which it gave no value or didn't finish, the electronic permittivity was typically 6% from the measured one, and no crystal's mean error was much over 10%, except in two compounds of Eu, whose values were 20 and 51% too high."}, "notes": ["The indices and the reflectance, at normal incidence, hold well below the gap and above the vibrations, and the polarisability is by Clausius and Mossotti's relation. A single permittivity is a mean over directions, and the single index and the reflectance follow from the mean electronic permittivity. The principal indices are listed lowest first, and the birefringence is their spread.", "Tensors have x along a and y in the plane of a and b, and a Born tensor is that of the atom at its site's listed position, with a row for each direction of the field.", "The structure's stability wasn't tested in HSE06.", "The values leave out spin–orbit coupling.", "The remaining notes are on the crystal's structure and ground state.", "In our tests on oxides, the gap in r²SCAN with a U missed measured ones by 0.5 eV on average, and was about as often too wide as too narrow.", "r²SCAN+U can choose the wrong magnetic order, or give one to a crystal that really has none."], "structure": {"cell": {"a": 5.051, "c": 10.109}, "sites": [["Ca", "2b", 0, 0, 0], ["Mn", "2c", "1/3", "2/3", 0.25], ["Te", "2d", "2/3", "1/3", 0.25], ["O", "12i", 0.0032, 0.3733, 0.145]], "relaxed_in": "r²SCAN+U (U = 1.7 eV on Mn)", "starting_structure": "a calculated one from the Alexandria database"}, "values": {"electronic_permittivity": 3.98, "refractive_index": 2.0, "principal_refractive_indices": [1.745, 2.11, 2.11], "birefringence": 0.365, "reflectance_below_the_gap": 0.111, "electronic_polarisability_Å3_per_formula_unit": 13.3, "electronic_permittivity_tensor": [[4.45, 0, 0], [0, 4.45, 0], [0, 0, 3.05]], "born_charges_e": [{"site": "Ca", "mean": 2.73, "tensor": [[2.46, 0.14, 0], [-0.14, 2.46, 0], [0, 0, 3.25]]}, {"site": "Mn", "mean": 3.75, "tensor": [[4.56, 0, 0], [0, 4.56, 0], [0, 0, 2.13]]}, {"site": "Te", "mean": 4.96, "tensor": [[6.15, 0, 0], [0, 6.15, 0], [0, 0, 2.57]]}, {"site": "O", "mean": -1.91, "tensor": [[-2.25, -0.62, -0.09], [-0.86, -2.14, -0.54], [0.09, -0.5, -1.32]]}]}, "ground_state": {"method": "r²SCAN+U", "program": "dft", "energy_above_hull_meV_per_atom": 0, "magnetic_order": "antiferromagnetic"}, "run_times": {"this_property": ["HSE06 single point (36 atoms, 6 k-points, spin-polarised): 52 s on 16 vCPUs (Intel Xeon).", "HSE06 DFPT permittivity and Born charges with their ground state (36 atoms, 6 k-points, further k-points of its own for the field's response, spin-polarised): 9.7 min on 32 vCPUs (Intel Xeon).", "Together these used 5.4 vCPU-hours."]}}